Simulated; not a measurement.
{"formula": "B6O", "space_group": "R-3m", "property": "spin–orbit splittings at the band edges", "method": {"name": "r²SCAN with spin–orbit coupling", "program": "dft", "known_error": "In our tests on 11 semiconductors with no atom heavier than tellurium, r²SCAN's split-off energies were typically 5% under the measured ones (in Carrier and Wei, arXiv:cond-mat/0403409), while its gaps are usually too narrow, and its spin splittings have had only one test against measurement (Sakano et al., arXiv:1205.3005)."}, "notes": ["The bands, and so the gap, were made self-consistent with spin–orbit coupling, with no atom moved.", "The crystal has an inversion, which with time reversal keeps every level twofold, so no band's spins are split.", "Coordinates of k are in the reciprocal axes of the conventional cell.", "The remaining notes are on the crystal's structure and ground state.", "The gap in r²SCAN is typically 20 to 30% too narrow, by our tests."], "values": {"r²SCAN_gap_without_the_coupling_eV": 2.13, "r²SCAN_gap_with_the_coupling_eV": 2.13, "valence_top_at": "zone-boundary point k = (0, 0, 1.5)", "conduction_bottom_at": "zone-boundary point k = (0, 0, 1.5)", "valence_spin_splitting_meV": 0, "valence_spin_splitting_coefficient_α_eV_Å": 0, "conduction_spin_splitting_meV": 0, "conduction_spin_splitting_coefficient_α_eV_Å": 0}, "structure": {"cell": {"a": 5.372, "c": 12.28}, "sites": [["B", "18h", 0.1104, 0.8896, 0.3875], ["B", "18h", 0.1581, 0.8419, 0.1404], ["O", "6c", 0, 0, 0.122]], "relaxed_in": "r²SCAN", "starting_structure": "a measured one from the Crystallography Open Database"}, "ground_state": {"method": "r²SCAN", "program": "dft", "energy_above_hull_meV_per_atom": 0, "magnetic_order": "none"}, "notes_on_the_results": {"notes": ["Without the coupling, neither edge is a threefold level that lies clear of the other bands, so no split-off energy is given."]}, "run_times": {"this_property": ["r²SCAN+SOC single point with band energies (14 atoms, 108 k-points, with a search for the band edges): 9 s on 16 vCPUs (AMD EPYC)."]}}